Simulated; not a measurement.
{"formula": "K2Mo2O7", "space_group": "P-1", "property": "relaxed structure and ground state", "method": {"name": "HSEsol", "program": "dft", "in_general": "The crystal is relaxed with density functional theory in a plane-wave PAW code, using HSEsol, a hybrid of PBEsol with a quarter of exact exchange at short range, with spin. DFT starts from a learned potential's guess (PET-MAD or PET-OMat) where that lies near the starting structure, and from the starting structure too where the guess goes far. A few collinear magnetic orders are tried wherever a moment survives, and the relaxation keeps the starting symmetry unless such an order lowers it. All this is at 0 K, for perfectly ordered crystals, without zero-point energy, spin–orbit coupling, a Hubbard U or long-range dispersion forces. Here r²SCAN relaxes each crystal first and searches its magnetic orders. HSEsol then relaxes it again on a coarser k-mesh, and its energy is corrected to the usual mesh by the change that r²SCAN shows between the two. In HSE06, where we tested it, that leaves an error of about 2 meV per atom in an insulator, and up to 20 in a metal. Where both functionals give a crystal no moments and a gap of over 0.15 eV, and r²SCAN shows that the coarser mesh displaces its structure, that is corrected in the same way.", "caveats": ["HSEsol keeps HSE06's screening length, which HSE06's authors chose partly by its agreement with 13 solids' measured band gaps, and this crystal may have been among them."]}, "structure": {"cell": {"a": 6.939, "b": 7.19, "c": 7.521, "alpha": 82.1, "beta": 67.94, "gamma": 85.39}, "sites": [["K", "2i", 0.1962, 0.34, 0.3441], ["K", "2i", 0.2586, 0.8802, 0.0647], ["Mo", "2i", 0.253, 0.4125, 0.8075], ["Mo", "2i", 0.3287, 0.851, 0.5557], ["O", "2i", 0.0102, 0.589, 0.1492], ["O", "2i", 0.1222, 0.9617, 0.7153], ["O", "2i", 0.213, 0.7116, 0.4574], ["O", "2i", 0.3214, 0.2714, 0.981], ["O", "2i", 0.3511, 0.6484, 0.7666], ["O", "2i", 0.3804, 0.3139, 0.5935], ["O", "2i", 0.4422, 0.0336, 0.3605]], "relaxed_in": "HSEsol", "starting_structure": "a measured one from the Crystallography Open Database", "before_relaxation": {"space_group": "P-1", "cell": {"a": 6.95, "b": 7.24, "c": 7.51, "alpha": 82.5, "beta": 68, "gamma": 88}, "sites": [["K", "2i", 0.191, 0.3342, 0.3467], ["K", "2i", 0.2627, 0.8816, 0.0627], ["Mo", "2i", 0.255, 0.4122, 0.8045], ["Mo", "2i", 0.328, 0.8496, 0.5528], ["O", "2i", 0.0159, 0.5869, 0.1488], ["O", "2i", 0.1211, 0.9584, 0.7163], ["O", "2i", 0.211, 0.7072, 0.4487], ["O", "2i", 0.3221, 0.2749, 0.9817], ["O", "2i", 0.3384, 0.6463, 0.7686], ["O", "2i", 0.3829, 0.3165, 0.5852], ["O", "2i", 0.4449, 0.0365, 0.355]]}}, "values": {"volume_Å3_per_atom": 15.65, "density_g_per_cm3": 3.69, "formation_energy_eV_per_atom": -2.099, "band_gap_eV": 5.0, "least_direct_gap_eV": 5.0, "magnetic_order": "none"}, "measured": ["Measured at an unlisted temperature: a = 6.950 Å, b = 7.240 Å, c = 7.510 Å, α = 82.50°, β = 68.00° and γ = 88.00° (Kristallografiya 16, 742, 1971; COD 1530332). The relaxed volume is 0.9% smaller. In the measured cell, the relaxed fractional coordinates put every atom within 0.09 Å of its measured place."], "notes_on_the_results": {"notes": ["Relaxed K₂Mo₂O₇: space group P-1, 22 atoms in the primitive cell, 15.65 Å³ per atom, 3.69 g/cm³", "Neighbours: K1 has 8 O (7 at 2.62 to 2.94 and 1 at 3.40 Å) [2 more O at 3.54 to 3.63 Å]. K2 has 9 O at 2.67 to 3.29 Å. Mo1 has 4 O (2 at 1.73, 1 at 1.74 and 1 at 1.82 Å) [MoO₄ tetrahedron, angles 106 to 113°]. Mo2 has 6 O (3 at 1.71 to 1.81 and 3 at 2.04 to 2.24 Å) [MoO₆ octahedron, uneven bonds, angles 76 to 104°]. O1 has 1 Mo at 1.73 Å and 2 K at 2.67 and 2.71 Å. O2 has 1 Mo at 1.71 Å and 3 K (1 at 2.79, 1 at 3.08 and 1 at 3.40 Å). O3 and O4 have 1 Mo at 1.72 to 1.73 Å and 3 K at 2.64 to 2.94 Å. O5 has 2 Mo at 1.82 and 2.04 Å (124° apart) and 2 K at 2.83 and 2.94 Å. O6 has 2 Mo at 1.74 and 2.24 Å (141° apart) and 1 K at 2.62 Å. O7 has 2 Mo at 1.81 and 2.17 Å (103° apart) and 3 K (1 at 2.69, 1 at 3.10 and 1 at 3.29 Å). The shortest Mo–Mo distance is 3.13 Å, K–K 3.63 Å and K–Mo 3.71 Å.", "Formation energy: −2.099 eV per atom, from bcc K (space group Im-3m), bcc Mo (space group Im-3m) and O₂ molecules.", "Magnetism: no moments.", "r²SCAN had relaxed the crystal to 15.99 Å³ per atom.", "Band gap (HSEsol): 5.00 eV, direct, at a point near k = (0.43, −0.36, 0.48). The valence bands are as high at the zone-boundary point k = (0.5, 0.5, 0.5), to within 0.01 eV. On this structure r²SCAN's gap is 3.95 eV, and direct. Here k is in the reciprocal axes of the conventional cell."]}, "run_times": {"this_calculation": ["The learned potential PET-MAD, first guess at the structure, which DFT may not use (22 atoms): 13 s on 4 vCPUs (Intel Xeon).", "r²SCAN single point, 2 runs (22 atoms): 7 s (12 k-points) and 18 s (36 k-points, spin-polarised) on 4 vCPUs (AMD EPYC).", "r²SCAN single point, 2 runs (22 atoms, 120 k-points): 10 to 11 s each on 16 vCPUs (AMD EPYC).", "r²SCAN relaxation (22 atoms, 36 k-points, 7 steps): 85 s on 4 vCPUs (AMD EPYC 7R43).", "HSEsol relaxation (22 atoms, 12 k-points, 8 steps): 7.0 min on 16 vCPUs (Intel Xeon).", "r²SCAN single point with band energies, 3 runs (22 atoms, 36 k-points): from 6 s (bands at 31 k-points) to 13 s (bands at 126 k-points) on 16 vCPUs (AMD EPYC), summing to 25 s.", "HSEsol single point with band energies (22 atoms, 18 k-points, bands at 5 k-points): 99 s on 16 vCPUs (AMD EPYC).", "Together these used 2.6 vCPU-hours."]}}